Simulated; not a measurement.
{"formula": "K6SbO5Br", "space_group": "F-43m", "property": "spin–orbit splittings at the band edges", "method": {"name": "r²SCAN with spin–orbit coupling", "program": "dft", "known_error": "In our tests on 11 semiconductors with no atom heavier than tellurium, r²SCAN's split-off energies were typically 5% under the measured ones (in Carrier and Wei, arXiv:cond-mat/0403409), while its gaps are usually too narrow, and its spin splittings have had only one test against measurement (Sakano et al., arXiv:1205.3005)."}, "notes": ["The bands, and so the gap, were made self-consistent with spin–orbit coupling, with no atom moved.", "The remaining notes are on the crystal's structure and ground state.", "The gap in r²SCAN+rVV10 is typically 20 to 30% too narrow, by our tests."], "structure": {"cell": {"a": 10.864}, "sites": [["K", "24f", 0.2366, 0, 0], ["Sb", "4c", 0.25, 0.25, 0.25], ["O", "4a", 0, 0, 0], ["O", "16e", 0.3501, 0.3501, 0.3501], ["Br", "4d", 0.75, 0.75, 0.75]], "relaxed_in": "r²SCAN+rVV10", "starting_structure": "a calculated one, made by putting other elements into a structure from the Materials Project or the Crystallography Open Database and relaxing it with the learned potential PET-OMat"}, "values": {"r²SCAN_gap_without_the_coupling_eV": 1.59, "r²SCAN_gap_with_the_coupling_eV": 1.58, "valence_top_at": "L", "conduction_bottom_at": "Γ", "valence_spin_splitting_meV": 0, "valence_spin_splitting_coefficient_α_eV_Å": "under 0.05", "conduction_spin_splitting_meV": 0, "conduction_spin_splitting_coefficient_α_eV_Å": "under 0.05"}, "ground_state": {"method": "r²SCAN+rVV10", "program": "dft", "energy_above_hull_meV_per_atom": 79, "magnetic_order": "none"}, "notes_on_the_results": {"notes": ["Without the coupling, the valence edge at L has three levels within 64 meV. With it, the second pair of levels there lies 13 meV lower than the first, and the third 73 meV lower. The closest fit to one threefold level has a split-off energy of 22 meV. That doesn't count as a value, since unrelated levels can fit so small an energy by chance.", "Without the coupling, the conduction edge isn't a threefold level that lies clear of the other bands, so it gets no split-off energy.", "Spins at the valence edge: the band's two branches lie within 1 meV of each other. Near L they have no splitting that is linear in k, or one with a coefficient under 0.05 eV Å.", "Spins at the conduction edge: the band's two branches lie within 1 meV of each other. Near Γ they have no splitting that is linear in k, or one with a coefficient under 0.05 eV Å."]}, "run_times": {"this_property": ["r²SCAN single point, 2 runs (13 atoms): 7 s (3×3×3 k-mesh) and 11 s (5×5×5 k-mesh) on 4 vCPUs (Intel Xeon).", "r²SCAN single point with band energies, 2 runs (13 atoms, 3×3×3 k-mesh): 13 s (bands at 13 k-points) and 17 s (bands at 21 k-points) on 4 vCPUs (Intel Xeon).", "r²SCAN+SOC single point with band energies (13 atoms, 3×3×3 k-mesh, with a search for the band edges over many further k-points): 37 s on 16 vCPUs (Intel Xeon).", "Together these used 13 vCPU-minutes."]}}